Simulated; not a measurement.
{"formula": "Cs2V4O9", "space_group": "I-42d", "property": "relaxed structure and formation energy", "method": {"name": "r²SCAN+U (U = 1 eV on V)", "program": "dft", "known_error": "On oxides and halides with a U in our tests, it missed measured formation enthalpies by 0.03 eV per atom and volumes by 1% on average. Its competing phases and elements may have used any of our builds. Put on one zero, their energies agreed within 0.13 meV per atom in nine of ten, but about one magnetic run in fifty ended in another state."}, "notes": ["A learned potential took the relaxation's first steps, and DFT finished it. No distortion of lower symmetry was looked for, except any that an order of spins or orbitals brings, so the crystal may be unstable against one.", "The hull is built from a list of measured and predicted phases of these elements, in the same method. Most of those were relaxed by a learned potential and then loosely by DFT, which in a few left the potential's cell as it was.", "The energies of the metals with a U, and of O₂, F₂ and Cl₂, each have a shift that is fitted to measured formation enthalpies.", "A label such as O1 counts that element's sites, in the structure's order.", "The formation energy is relative to bcc Cs, V's fitted energy and O₂'s fitted energy.", "Its gap is called direct or indirect in the zone of the magnetic cell, which is twice as large as the crystal's primitive cell and folds its bands.", "In our tests on six oxides and oxyhalides of Ti or V with one d electron, the gap in r²SCAN with a U was 0.1 to 0.7 eV too narrow in three, but about 0.8 too wide in the three whose measured gaps are only 0.1 to 0.2 eV.", "r²SCAN+U can choose the wrong magnetic order, or give one to a crystal that really has none.", "A U can give moments to a compound with one d electron that really has none, as it does the metal SrVO₃, and VO₂, whose ions really pair."], "caution": "Some of these results are doubtful; see the notes after them.", "structure": {"cell": {"a": 5.731, "c": 30.554}, "sites": [["Cs", "8d", 0.2708, 0.25, 0.125], ["V", "16e", 0.1426, 0.7103, 0.0241], ["O", "4a", 0, 0, 0], ["O", "16e", 0.121, 0.6849, 0.4836], ["O", "16e", 0.2149, 0.7359, 0.1753]], "relaxed_in": "r²SCAN+U (U = 1 eV on V)", "before_relaxation": {"source": "a calculated one from the Materials Project", "space_group": "I-42d", "cell": {"a": 5.731, "c": 30.521}, "sites": [["Cs", "8d", 0.2696, 0.25, 0.125], ["V", "16e", 0.1471, 0.7126, 0.024], ["O", "4a", 0, 0, 0], ["O", "16e", 0.1202, 0.6811, 0.4828], ["O", "16e", 0.2231, 0.7329, 0.1751]]}}, "values": {"formation_energy_eV_per_atom": -2.488, "energy_above_hull_meV_per_atom": 0, "band_gap_eV": 2.22, "gap_is_direct": true, "least_direct_gap_eV": 2.22, "density_g_per_cm3": 4.06, "volume_Å3_per_atom": 16.73, "magnetic_order": "antiferromagnetic", "kind_of_order_is_decided_in_this_method": false, "net_moment_μB_per_formula_unit": 0.0, "dimensions_of_bonding": 3, "is_polar": false, "nearest_neighbours_Å": {"V–O": 1.63, "Cs–O": 3.18}, "neighbours": {"Cs": "10 O at 3.18 to 3.43 Å", "V": "5 O (1 at 1.63 and 4 at 1.93 to 1.99 Å) [distorted VO₅ square pyramid]", "O1": "4 V at 1.99 Å", "O2": "3 V (2 at 1.93 and 1 at 1.96 Å) and 1 Cs at 3.43 Å", "O3": "1 V at 1.63 Å and 4 Cs at 3.18 to 3.34 Å"}, "shortest_distances_of_other_pairs_Å": {"V–V": 2.91, "Cs–Cs": 3.89, "Cs–V": 3.89}, "lowest_mixture_of_other_formulas": [{"formula": "Cs2V3O8", "space_group": "P4bm", "share_of_atoms": 0.533, "formation_energy_eV_per_atom": -2.466, "structure_is_from": "the Materials Project"}, {"formula": "V2O3", "space_group": "C2/c", "share_of_atoms": 0.282, "formation_energy_eV_per_atom": -2.517, "structure_is_from": "the Materials Project"}, {"formula": "Cs5V3O10", "space_group": "P4_12_12", "share_of_atoms": 0.185, "formation_energy_eV_per_atom": -2.413, "structure_is_by_analogy": true}], "energy_above_that_mixture_meV_per_atom": -17}, "notes_on_the_results": {"notes": ["Through its 5 O, V shares edges with 3 V, and corners with 3 V (V–O–V 137 to 144°). That count leaves out Cs.", "Another structure of this formula, one from the Materials Project in space group P4_2/m, is level with the crystal, and has nearly the same volume.", "The relaxed crystal is itself among the listed phases, one from the Materials Project, and the Materials Project or the COD lists a sample in its space group.", "The magnetic order is undecided, since the lowest states are too close to rank with confidence.", "Occupations of the d shells' natural orbitals, out of 1 for each spin, with U = 1 eV on V: V, majority 0.97, 0.36, 0.30, 0.28, 0.24 and minority 0.31, 0.26, 0.25, 0.23, 0.09.", "The electrons with a U may settle in several states, and this is the lowest that a search found in this cell."]}, "run_times": {"relaxation_and_ground_state": ["The learned potential PET-OMat, first guess at the structure, which DFT may not use (30 atoms): 15 s on 4 vCPUs (Intel Xeon).", "r²SCAN+U single point, 9 runs (30 atoms): from 16 s (25 k-points, light settings) to 38 s (25 k-points, spin-polarised) on 4 vCPUs (AMD EPYC), summing to 4.4 min.", "r²SCAN+U single point, 27 runs (spin-polarised): from 14 s (30 atoms, 25 k-points, light settings) to 78 s (60 atoms, 64 k-points) on 16 vCPUs (AMD EPYC), summing to 11 min.", "r²SCAN+U search for the lowest filling of the orbitals (30 atoms, 9 k-points, spin-polarised, light settings): 59 s on 4 vCPUs (AMD EPYC).", "r²SCAN+U search for the lowest filling of the orbitals (60 atoms, 6 k-points, spin-polarised, light settings): 26 s on 16 vCPUs (AMD EPYC).", "r²SCAN+U relaxation, 4 runs: from 20 s (30 atoms, 25 k-points, 9 steps) to 55 s (60 atoms, 15 k-points, spin-polarised, 6 steps) on 16 vCPUs (AMD EPYC), summing to 2.6 min.", "r²SCAN+U single point with band energies, 3 runs (60 atoms, 64 k-points, spin-polarised): from 1.7 min (bands at 12 k-points) to 5.4 min (bands at 80 k-points) on 16 vCPUs (AMD EPYC), summing to 10 min.", "Together these used 6.8 vCPU-hours."]}}